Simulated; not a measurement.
{"formula": "NaLiCO3", "space_group": "P-62m", "property": "refractive index and optical absorption", "method": {"name": "r²SCAN by independent particles, moved to HSE06's gap, without excitons, local fields, phonons or spin–orbit coupling", "program": "dft", "known_error": "In our tests on 54 crystals with direct gaps over 1.2 eV, it missed the refractive index measured below the gap by 3% on average, while Abbe numbers were about a quarter too high, and absorption near the edge was often only half the measured."}, "notes": ["Local fields, which are strong in a molecule or a molecular ion, would lower the index most along its bonds, and can halve the birefringence, though they hardly changed a carbonate's.", "The onsets share the error of HSE06's gap. In our tests on 19 crystals other than halides to which it gave over 6 eV, HSE06 missed the measured gap, mostly an edge of absorption, by 0.65 eV on average, and was usually too narrow.", "The remaining notes are on the crystal's structure and ground state.", "The gap in r²SCAN is typically 20 to 30% too narrow, by our tests."], "values": {"refractive_index_at_long_wavelengths": 1.51, "electronic_permittivity": 2.28, "refractive_index_at_589_nm": 1.52, "refractive_index_at_589_nm_by_polarisation": {"across c": 1.57, "along c": 1.41}, "birefringence_at_long_wavelengths": 0.152, "birefringence_at_589_nm": 0.16, "abbe_number": 65, "onset_of_direct_absorption_at_1_per_μm_eV": 7.57, "onset_above_band_gap_eV": 1.26, "onset_of_direct_absorption_at_10_per_μm_eV": 8.19, "direct_absorption_at_589_nm_per_μm": 0, "efficiency_of_an_ideal_solar_cell_0.5_μm_thick_by_direct_absorption_percent": 0.0}, "measured": ["Measured on LiNaCO3 (triclinic): size of the birefringence 0.126 (single crystal, approximate)."], "structure": {"cell": {"a": 8.305, "c": 3.316}, "sites": [["Na", "3f", 0.3476, 0, 0], ["Li", "3g", 0.7129, 0, 0.5], ["C", "1a", 0, 0, 0], ["C", "2d", "1/3", "2/3", 0.5], ["O", "3f", 0.8452, 0, 0], ["O", "6k", 0.2374, 0.4879, 0.5]], "relaxed_in": "r²SCAN", "starting_structure": "a calculated one from the Open Quantum Materials Database"}, "ground_state": {"method": "r²SCAN", "program": "dft", "energy_above_hull_meV_per_atom": 13, "magnetic_order": "none"}, "notes_on_the_results": {"notes": ["Every transition is moved up by 1.27 eV, which makes the least direct gap 6.32 eV, as in HSE06. That is also its band gap.", "The transition across r²SCAN's least direct gap, at Γ, is forbidden or nearly so: its Kane energy 2|p|²/m is under 0.01 eV. The first transition at that point whose mean Kane energy is 1 eV or more lies 1.63 eV higher.", "Direct absorption that is under 1 per μm, but can still matter in a thick piece, begins at the least direct gap of 6.32 eV.", "Some polarisation reaches 1 per μm at 7.49 eV, and at 7.95 eV all of them do, a spread of 0.47 eV. By axis, it is first reached at 7.49 eV across c and 7.95 eV along c.", "Up to 13 eV, the mean ε₂, smoothed by 0.1 eV, has peaks of 1.5 at 8.5 eV, 8.0 at 9.5 eV, 1.1 at 10.8 eV and 1.1 at 11.6 eV.", "The remaining notes are on the crystal's structure and ground state.", "The crystal lies 13 meV per atom above another structure of this formula, a measured one (COD 2004377) in space group P1."]}, "run_times": {"this_property": ["HSE06 single point with band energies (18 atoms, 54 k-points, bands at 2 k-points): 16 s on 16 vCPUs (AMD EPYC).", "r²SCAN single point with independent-particle optics (18 atoms, 144 k-points, 98 bands, k·p interpolation between the k-points): 26 s on 4 vCPUs (AMD EPYC).", "r²SCAN single point with independent-particle optics (18 atoms, 144 k-points, 1 k-point for the optics, 32 empty bands): 19 s on 4 vCPUs (AMD EPYC).", "Together these used 7.3 vCPU-minutes."]}}